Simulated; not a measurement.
{"formula": "Tl2ScNpS4", "space_group": "P2/m", "property": "Mössbauer parameters", "of": {"nucleus": "237Np"}, "method": {"name": "r²SCAN+rVV10", "program": "dft", "known_error": "In our tests its isomer shifts missed 6 measured ones by 6 mm/s on average, of a range of 92."}, "notes": ["The parameters are for atoms at rest. They are calculated with harder PAW data than usual. Velocities are for the γ ray of 59.54 keV. The coupling is eQVzz, for the ground level's tabulated quadrupole moment Q of +3886 mb (Stone, IAEA, INDC(NDS)-0833, 2021).", "The isomer shift is against NpAl₂, from the density at the nucleus by a straight line that is fitted to the measured shifts of 6 sites. So few sites, of which only one is in a metal, make the known error itself unsure. The one of Np(VI) was missed by 16 mm/s when it was left out of the fit. We haven't compared this nucleus's calculated couplings with measured ones.", "Spin–orbit coupling is left out, which can move the gradients at and beside Tl and Np. In our tests it moved some heavy elements' by next to nothing, and Bi's in Bi₂Se₃ by over half.", "The gradients are those of the magnetic state, whose order, uneven filling of the orbitals or slight distortion can give a site a gradient or an asymmetry that the structure's symmetry forbids.", "The remaining notes are on the crystal's structure and ground state.", "A partly filled 5f shell has several states in r²SCAN, and a calculation can end in one that is up to 0.1 eV per atom above the lowest, with another gap and another ranking of the magnetic orders.", "The ground state's moments on neptunium are the spins alone, without the orbital moments that spin–orbit coupling brings. The real moments on neptunium, and their order, may be quite different, or they may vanish.", "r²SCAN puts the filled 5f levels of neptunium too high and the empty ones too low, so the real gap may be much wider than r²SCAN's.", "With spin–orbit coupling a gap in r²SCAN+rVV10 is usually too narrow, so it needn't be nearer the real one than the gap without.", "r²SCAN+rVV10 can choose the wrong magnetic order, or give one to a crystal that really has none."], "values": {"sites": {"Np": {"isomer_shift_mm_per_s": 17, "quadrupole_coupling_mm_per_s": null}}}, "structure": {"cell": {"a": 6.836, "b": 3.94, "c": 7.749, "beta": 106.95}, "sites": [["Tl", "1a", 0, 0, 0], ["Tl", "1e", 0.5, 0.5, 0], ["Sc", "1f", 0, 0.5, 0.5], ["Np", "1g", 0.5, 0, 0.5], ["S", "2m", 0.2153, 0, 0.6926], ["S", "2n", 0.249, 0.5, 0.3005]], "relaxed_in": "r²SCAN+rVV10", "starting_structure": "a calculated one from the Alexandria database"}, "ground_state": {"method": "r²SCAN+rVV10", "program": "dft", "energy_above_hull_meV_per_atom": 25, "magnetic_order": "antiferromagnetic"}, "notes_on_the_results": {"notes": ["At Np the calculation gives a quadrupole coupling eQVzz of +36.40 mm/s, from Vzz = +18.6 at 63° to its shortest bond (to S) and η = 0.44, with Vzz in 10²¹ V/m².", "No quadrupole coupling is given as a value, since the f shell may be partly filled, and this calculation can't be relied on for which of its orbitals are filled.", "No hyperfine field is given, since at Np it usually comes mostly from the 5f electrons' orbital moment, which needs spin–orbit coupling."]}, "run_times": {"this_property": ["r²SCAN+rVV10 single point with electric field gradients (16 atoms, 100 k-points, spin-polarised, 800 eV cutoff): 88 s on 16 vCPUs (AMD EPYC)."]}}